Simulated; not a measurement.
{"formula": "ZnCoON", "space_group": "P4/nmm", "property": "infrared spectrum", "method": {"name": "r²SCAN, from the harmonic vibrations at Γ and the Born charges, with those charges from Berry phases, and with the electronic permittivity in HSE06", "program": "dft", "known_error": "In our tests of r²SCAN on 200 measured infrared and Raman lines of 41 crystals, half of the frequencies were within 1.6% and nine in ten within 7%, soft ones worst, but no intensity was compared with a measurement; none of those tests was on a magnet."}, "notes": ["In our tests HSE06's electronic permittivity was 5% below the measured one in MnO, and 7 to 25% below PBEsol+U's in four oxides.", "By symmetry, the optical modes are 2A1g + 2B1g + 4Eg, seen in Raman spectra alone; and 3A2u + 3Eu, seen in infrared spectra alone.", "Only a few kinds of bond are examined in naming a mode's motion, so it may also stretch others.", "The magnetic order has less symmetry than the atoms, and the modes are averaged over its domains, so any splitting that it causes is left out.", "The lines are at their harmonic, transverse frequencies. Stability away from Γ wasn't calculated. Intensities are areas, averaged over directions and for a mole of the formula as it's written. A relative one has the largest as 100, and is null where symmetry forbids the line. Brackets give the direction of the field that is absorbed. Only the main shares of the kinetic energy are given.", "The remaining notes are on the crystal's structure and ground state.", "r²SCAN can choose the wrong magnetic order, or give one to a crystal that really has none."], "caution": "Some of these results are doubtful; see the notes after them.", "values": {"infrared_active_lines": 6, "strongest_line_cm-1": 446, "its_intensity_km_per_mol": 1046, "total_intensity_km_per_mol": 2987, "highest_polar_longitudinal_frequency_cm-1": 732, "lines": [{"frequency_cm-1": 78, "symmetry": "B1g", "relative_intensity": null, "raman_active": true, "kinetic_energy": "Zn 100%"}, {"frequency_cm-1": 94, "symmetry": "Eu (⊥ c)", "relative_intensity": 1, "raman_active": false, "kinetic_energy": "Zn 45%, Co 40%"}, {"frequency_cm-1": 202, "symmetry": "Eg", "relative_intensity": null, "raman_active": true, "kinetic_energy": "Zn 81%"}, {"frequency_cm-1": 203, "symmetry": "A2u (∥ c)", "relative_intensity": 7, "raman_active": false, "kinetic_energy": "Zn 55%, Co 22%, O 21%"}, {"frequency_cm-1": 247, "symmetry": "Eg", "relative_intensity": null, "raman_active": true, "kinetic_energy": "Co 87%"}, {"frequency_cm-1": 255, "symmetry": "A1g", "relative_intensity": null, "raman_active": true, "kinetic_energy": "Co 89%"}, {"frequency_cm-1": 288, "symmetry": "B1g", "relative_intensity": null, "raman_active": true, "kinetic_energy": "O 100%"}, {"frequency_cm-1": 401, "symmetry": "A2u (∥ c)", "relative_intensity": 29, "raman_active": false, "kinetic_energy": "O 65%, Co 33%"}, {"frequency_cm-1": 410, "symmetry": "Eu (⊥ c)", "relative_intensity": 56, "raman_active": false, "kinetic_energy": "N 86%"}, {"frequency_cm-1": 446, "symmetry": "Eu (⊥ c)", "relative_intensity": 100, "raman_active": false, "kinetic_energy": "O 76%, Co 22%"}, {"frequency_cm-1": 485, "symmetry": "Eg", "relative_intensity": null, "raman_active": true, "kinetic_energy": "N 85%"}, {"frequency_cm-1": 539, "symmetry": "Eg", "relative_intensity": null, "raman_active": true, "kinetic_energy": "O 92%"}, {"frequency_cm-1": 606, "symmetry": "A2u (∥ c)", "relative_intensity": 93, "raman_active": false, "kinetic_energy": "N 88%", "motion": "stretches Co–N"}, {"frequency_cm-1": 722, "symmetry": "A1g", "relative_intensity": null, "raman_active": true, "kinetic_energy": "N 89%", "motion": "stretches Co–N"}]}, "structure": {"origin_choice": 2, "cell": {"a": 3.719, "c": 6.844}, "sites": [["Zn", "2a", 0.75, 0.25, 0], ["Co", "2c", 0.25, 0.25, 0.3964], ["O", "2b", 0.75, 0.25, 0.5], ["N", "2c", 0.25, 0.25, 0.1281]], "relaxed_in": "r²SCAN", "starting_structure": "a calculated one from the Open Quantum Materials Database"}, "ground_state": {"method": "r²SCAN", "program": "dft", "energy_above_hull_meV_per_atom": 366, "magnetic_order": "antiferromagnetic", "kind_of_order_is_decided_in_this_method": false}, "notes_on_the_results": {"notes": ["The second strongest line, at 606 cm⁻¹, is 93% as strong as the strongest, so a small error could make them change places.", "The Born charges, as means over directions and each element's atoms, are 2.03 for Zn, 2.72 for Co, −2.08 for O and −2.66 for N. A line's dipole needn't follow from the mean Born charges, since their principal values run from 2.33 to 3.49 for Co, from −2.37 to −1.51 for O and from −3.72 to −2.13 for N.", "The remaining notes are on the crystal's structure and ground state.", "The magnetic order is undecided, since the states that were compared may fill their orbitals differently.", "Without a U, the gap in r²SCAN of a compound with moments on an open d shell can be several times too narrow."]}, "run_times": {"this_property": ["r²SCAN finite-difference Γ-point phonons with their ground state (16 atoms, 120 k-points, spin-polarised): 3.2 min on 16 vCPUs (Intel Xeon).", "r²SCAN single point with Berry-phase polarisation, 11 runs (16 atoms, 294 k-points, spin-polarised): 14 to 73 s each on 16 vCPUs (Intel Xeon), summing to 8.1 min.", "HSE06 single point (16 atoms, 48 k-points, spin-polarised): 15 s on 16 vCPUs (AMD EPYC).", "HSE06 DFPT permittivity and Born charges with their ground state (16 atoms, 48 k-points, further k-points of its own for the field's response, spin-polarised): 4.1 min on 32 vCPUs (Intel Xeon).", "Together these used 5.3 vCPU-hours."]}}